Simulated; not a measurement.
{"material": "amorphous Si₆₇B₂₁Zr₁₂ oxynitride with 9% N", "family": "silicate glasses and oxynitrides", "design": {"base": "Si", "second": "B", "second_percent": 21, "third": "Zr", "third_percent": 12, "fourth": null, "fourth_percent": 0, "nitrogen": 9}, "nominal_atomic_percent": {"B": 7.46, "N": 5.8, "O": 58.65, "Si": 23.81, "Zr": 4.27}, "method": "One cell of this glass, which learned potentials quenched from the melt and DFT then relaxed. One cell's values scatter about the glass's. Springs kept the hot anions from pairing. So fast a quench leaves more disorder than a real glass has, and the composition may really crystallise or unmix. VASP then calculated the cells in r²SCAN+rVV10 at one k-point, without spin. A cell counts as relaxed if no force is over 0.15 eV/Å. A learned potential proposes how the ions follow a strain or a field, and directions in which it slides are pinned. That can leave one cell's modulus a fifth too high. The moduli are Voigt's averages, an upper bound. Neighbours are counted within 1.32 times the cation's usual distance to its three nearest anions, and their means are over the cations. The mean bond length averages each kind of bond's median. The formation energy is from the elements' crystals and molecules, whose runs had their own cutoff and k-meshes, with no correction. The electrons' responses are plain r²SCAN's. The spectrum is of independent electrons on a finer mesh, with the empty bands raised by HSE06's shift. Tauc's line is fitted where α is 30,000 to 200,000 per cm, and no gap is given where it ends well below the cells' lowest transitions. The index is at 633 nm, from ε∞ in a finite field, with that spectrum's dispersion.", "check_against_measurements": {"summary": "Against measurements on dense films and bulk glasses of oxides and oxynitrides, this method's mean error, and its root-mean-square error in a change, were: density 1% low and 5% (45 cases); Young's modulus 18% low and 21% (29 cases); index 1% high and 3% (34 cases); dielectric constant κ 3% low and 37% (76 cases); Tauc gap 13% low and 23% (31 cases, and 1 with no value). Over amorphous materials of all sorts, they were 1% high and 2% for 50 bond lengths, and 1% high and 13% for 53 coordination numbers. No formation energy or thermal conductivity was compared.", "properties": {"density": {"bar": "met", "least_change_taken_as_resolved": "12%"}, "Young's modulus": {"bar": "missed, with an error in a change of 21% (23% among films), against a bar of 11% and 64% for predicting no change", "least_change_taken_as_resolved": "26%"}, "refractive index": {"bar": "missed, with an error in a change of 4.1% among films, against a bar of 3.5% and 19% for predicting no change", "least_change_taken_as_resolved": "7%"}, "dielectric constant κ": {"bar": "missed, with an error in a change of 37% (45% among films), against a bar of 15% and 90% for predicting no change", "least_change_taken_as_resolved": "57%"}, "Tauc gap": {"bar": "missed, with an error in a change of 23%, against a bar of 9% and 39% for predicting no change", "least_change_taken_as_resolved": "26%"}, "mean bond length": {"bar": "missed, with an error in a change of 2.7% among films, against a bar of 2% and 22% for predicting no change", "least_change_taken_as_resolved": "4%"}, "mean coordination number": {"bar": "missed, with an error in a change of 13% (15% among films), against a bar of 10% and 69% for predicting no change", "least_change_taken_as_resolved": "17%"}}}, "caution": "Some of these results are doubtful; see the notes after them.", "atoms_in_the_cell": {"B": 8, "N": 6, "O": 59, "Si": 24, "Zr": 4}, "density_g_per_cm3": 2.516, "youngs_modulus_gpa": 70.36, "mean_coordination": 3.889, "mean_bond_length_angstrom": 1.652, "formation_energy_ev_per_atom": -2.726, "bulk_modulus_gpa": 46.159, "shear_modulus_gpa": 28.235, "failures": [], "structure_from_the_learned_potential": {"cubic_cell_side_angstrom": 11.257, "positions_angstrom": {"B": [[4.0, 3.705, 10.608], [3.744, 7.015, 1.864], [7.919, 2.768, 1.209], [9.921, 1.623, 6.158], [8.836, 0.481, 1.65], [9.164, 8.565, 7.021], [8.578, 4.389, 8.359], [0.802, 10.354, 7.132]], "N": [[4.042, 0.531, 7.444], [8.979, 3.647, 0.741], [0.257, 2.859, 9.624], [6.422, 1.617, 7.881], [10.025, 4.719, 4.804], [8.614, 3.061, 8.908]], "O": [[6.801, 3.577, 1.442], [10.875, 3.236, 2.663], [11.098, 10.649, 8.06], [10.175, 9.577, 3.324], [2.325, 2.417, 7.604], [10.597, 2.348, 7.115], [1.226, 8.836, 4.064], [3.064, 1.567, 5.078], [6.192, 11.151, 5.611], [1.003, 1.662, 0.777], [6.055, 7.871, 10.337], [7.89, 1.471, 1.627], [1.433, 0.132, 6.489], [7.426, 5.852, 5.421], [6.853, 1.623, 10.519], [2.564, 6.472, 1.494], [8.741, 7.285, 7.097], [0.294, 7.815, 1.738], [5.981, 10.632, 0.444], [6.809, 8.406, 1.564], [7.358, 6.075, 0.475], [1.024, 0.909, 3.399], [8.147, 5.403, 2.869], [3.833, 7.847, 2.955], [6.141, 10.495, 3.058], [1.176, 9.088, 6.816], [2.999, 3.019, 9.879], [7.456, 3.561, 4.612], [8.377, 10.457, 1.576], [9.252, 0.475, 6.521], [9.903, 4.757, 8.138], [5.251, 8.823, 4.947], [3.891, 3.939, 0.674], [4.909, 1.643, 1.222], [9.886, 9.03, 5.947], [4.833, 6.728, 1.09], [4.88, 6.155, 4.612], [6.056, 7.188, 7.352], [3.635, 9.552, 9.06], [0.702, 5.872, 3.33], [5.062, 3.974, 9.804], [4.53, 0.699, 10.036], [0.416, 5.244, 0.764], [6.151, 10.158, 8.024], [3.031, 7.74, 5.562], [4.77, 3.783, 6.561], [0.528, 6.834, 5.699], [7.492, 5.11, 7.974], [10.138, 0.782, 1.716], [1.118, 3.178, 4.723], [4.922, 3.604, 3.209], [8.828, 9.444, 7.99], [9.684, 7.199, 4.133], [2.803, 2.546, 2.61], [0.89, 10.294, 1.729], [8.759, 0.475, 9.106], [9.968, 1.996, 4.86], [2.064, 0.58, 9.353], [7.793, 9.164, 4.518]], "Si": [[0.364, 9.118, 2.698], [7.41, 6.395, 6.978], [4.262, 7.617, 4.506], [9.504, 10.926, 7.926], [6.352, 9.924, 4.549], [10.806, 3.269, 4.252], [0.978, 6.335, 1.794], [6.262, 7.261, 0.565], [0.499, 0.613, 1.873], [7.647, 1.693, 9.081], [10.316, 3.167, 8.499], [5.608, 0.875, 11.251], [9.35, 8.76, 4.432], [10.899, 6.162, 4.52], [2.666, 1.146, 6.577], [1.473, 8.149, 5.523], [5.784, 0.226, 7.151], [7.875, 4.835, 1.363], [8.364, 4.873, 4.406], [6.829, 10.01, 1.67], [1.728, 2.2, 9.21], [3.516, 11.152, 9.05], [4.217, 2.945, 1.926], [2.015, 2.077, 3.918]], "Zr": [[11.054, 3.353, 0.676], [4.691, 2.805, 8.197], [5.603, 4.345, 4.853], [5.369, 8.522, 8.669]]}}, "structure_relaxed_by_dft": {"cubic_cell_side_angstrom": 11.244, "positions_angstrom": {"B": [[3.981, 3.739, 10.602], [3.744, 7.0, 1.858], [7.907, 2.75, 1.203], [9.898, 1.608, 6.158], [8.847, 0.471, 1.64], [9.145, 8.553, 7.022], [8.555, 4.388, 8.339], [0.786, 10.364, 7.129]], "N": [[4.036, 0.515, 7.43], [8.968, 3.634, 0.733], [0.252, 2.865, 9.61], [6.405, 1.61, 7.879], [10.022, 4.708, 4.809], [8.599, 3.062, 8.899]], "O": [[6.783, 3.567, 1.432], [10.867, 3.223, 2.661], [11.068, 10.638, 8.065], [10.181, 9.583, 3.33], [2.351, 2.428, 7.612], [10.577, 2.341, 7.108], [1.238, 8.825, 4.066], [3.071, 1.57, 5.07], [6.192, 11.137, 5.609], [1.04, 1.662, 0.768], [6.055, 7.865, 10.299], [7.892, 1.456, 1.631], [1.402, 0.176, 6.496], [7.421, 5.846, 5.396], [6.817, 1.667, 10.517], [2.562, 6.451, 1.491], [8.717, 7.274, 7.088], [0.293, 7.799, 1.75], [5.99, 10.626, 0.429], [6.804, 8.393, 1.548], [7.35, 6.062, 0.461], [1.038, 0.903, 3.392], [8.145, 5.384, 2.86], [3.829, 7.828, 2.954], [6.149, 10.487, 3.046], [1.197, 9.108, 6.807], [2.981, 3.009, 9.916], [7.465, 3.538, 4.611], [8.389, 10.433, 1.568], [9.217, 0.472, 6.537], [9.888, 4.758, 8.117], [5.258, 8.811, 4.932], [3.905, 3.959, 0.685], [4.87, 1.63, 1.218], [9.886, 9.021, 5.955], [4.833, 6.722, 1.078], [4.882, 6.138, 4.608], [6.025, 7.175, 7.301], [3.608, 9.534, 9.045], [0.719, 5.855, 3.34], [5.009, 4.041, 9.761], [4.523, 0.694, 10.014], [0.397, 5.235, 0.767], [6.133, 10.133, 8.021], [3.043, 7.734, 5.567], [4.757, 3.742, 6.543], [0.539, 6.828, 5.71], [7.464, 5.099, 7.943], [10.152, 0.785, 1.675], [1.112, 3.168, 4.736], [4.928, 3.576, 3.212], [8.797, 9.431, 7.991], [9.692, 7.196, 4.134], [2.783, 2.588, 2.61], [0.913, 10.278, 1.723], [8.731, 0.478, 9.129], [9.956, 1.974, 4.853], [2.059, 0.583, 9.336], [7.797, 9.157, 4.515]], "Si": [[0.376, 9.11, 2.701], [7.387, 6.388, 6.952], [4.268, 7.603, 4.502], [9.475, 10.913, 7.946], [6.357, 9.916, 4.541], [10.789, 3.255, 4.253], [0.979, 6.319, 1.801], [6.259, 7.252, 0.543], [0.525, 0.611, 1.86], [7.624, 1.702, 9.081], [10.299, 3.174, 8.484], [5.588, 0.877, 11.236], [9.354, 8.759, 4.436], [10.898, 6.151, 4.528], [2.666, 1.151, 6.57], [1.484, 8.146, 5.53], [5.78, 0.218, 7.148], [7.865, 4.822, 1.35], [8.366, 4.858, 4.398], [6.831, 9.996, 1.658], [1.727, 2.205, 9.216], [3.506, 11.135, 9.031], [4.211, 2.947, 1.926], [2.018, 2.083, 3.917]], "Zr": [[11.037, 3.34, 0.671], [4.668, 2.805, 8.198], [5.607, 4.326, 4.85], [5.322, 8.493, 8.635]]}}, "notes_on_the_results": {"known_limit": "Over the 6 cells of amorphous Si₆₇B₂₁Zr₁₂ oxynitride with 9% N, 3 of the 45 B atoms have only two neighbours. The learned potential's fast quench often leaves such atoms, so boron's coordination here, and the properties that depend on it, needn't be a real glass's."}, "run_times": ["melt and quench on the learned potential PET-MAD-S 1.6 (with VASP's single points, to correct its pressure), 6 runs (96 to 101 atoms): 3,104 to 10,580 s each on 4 vCPUs (AMD EPYC, Intel Xeon).", "r²SCAN+rVV10 relaxation in VASP, 6 runs (96 to 101 atoms): 316 to 653 s each on 16 vCPUs (AMD EPYC, Intel Xeon).", "r²SCAN response to a field in VASP, 4 runs (96 to 101 atoms): 982 to 2,664 s each on 16 vCPUs (AMD EPYC, Intel Xeon).", "r²SCAN+rVV10 force constants in VASP, 4 runs (96 to 101 atoms): 621 to 698 s each on 16 vCPUs (AMD EPYC).", "r²SCAN+rVV10 elastic constants in VASP, 6 runs (96 to 101 atoms): 832 to 1,410 s each on 16 vCPUs (AMD EPYC, Intel Xeon).", "HSE06 levels in VASP, 4 runs (96 to 101 atoms): 186 to 265 s each on 16 vCPUs (AMD EPYC, Intel Xeon).", "r²SCAN optical spectrum in VASP, 4 runs (96 to 101 atoms): 452 to 648 s each on 16 vCPUs (AMD EPYC).", "r²SCAN response to a field in VASP (again, by damped steps, as the Born charges had missed their sum rule), 3 runs (96 to 101 atoms): 2,540 to 6,896 s each on 16 vCPUs (AMD EPYC)."]}